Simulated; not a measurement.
{"formula": "Se", "space_group": "C222_1", "property": "band gap under pressure", "method": {"name": "r²SCAN+rVV10, from cells of slightly less and more volume with the shape and atoms relaxed, at 0 K", "program": "dft", "known_error": "In our tests of r²SCAN on nine mostly stiff crystals without moments, the gap's dE/d ln V was on average 1.0 eV from the measured one and its dE/dP 7 meV per GPa, though a soft crystal's error per GPa can be many times that."}, "notes": ["Its molecules, chains or layers are only weakly bound to one another, so the modulus, and any slope per GPa, is rough.", "The remaining notes are on the crystal's structure and ground state.", "The gap in r²SCAN+rVV10 is typically 20 to 30% too narrow, by our tests."], "caution": "Some of these results are doubtful; see the notes after them.", "structure": {"cell": {"a": 5.477, "b": 8.502, "c": 5.02}, "sites": [["Se", "8c", 0.1933, 0.1049, 0.1689]], "relaxed_in": "r²SCAN+rVV10", "starting_structure": "a calculated one from the Alexandria database"}, "values": {"gap_slope_with_pressure_meV_per_GPa": -288, "gap_slope_with_log_volume_eV": 3.89, "least_direct_gap_slope_with_log_volume_eV": 0.59, "hydrostatic_bulk_modulus_GPa": 13.5}, "measured": ["Measured on Se (P3121): bulk modulus 8.3 GPa (298 K).", "Measured on Se (P3121): bulk modulus 7.9 GPa (298 K, isothermal, crystalline).", "Measured on Se (P3121): bulk modulus 9.097 GPa.", "Measured on Se (P3121): pressure slope of the gap -200 meV/GPa."], "ground_state": {"method": "r²SCAN+rVV10", "program": "dft", "energy_above_hull_meV_per_atom": 39, "band_gap_eV": 1.48, "magnetic_order": "none"}, "notes_on_the_results": {"notes": ["With 2% less and more volume (steps of 0.02 in ln V), and the shape and atoms relaxed, the pressure changes by +0.29 and −0.25 GPa, which is a bulk modulus of 13.5 GPa. Each 1% of volume changes a by 0.31%, b by 0.50% and c by 0.19%.", "The r²SCAN+rVV10 gap changes by −78 meV when squeezed and by +77 meV when stretched, so dE/d ln V is 3.89 eV and dE/dP is −288.0 meV per GPa.", "The least direct gap changes by −12 meV when squeezed and by +12 meV when stretched, so its dE/d ln V is 0.59 eV and its dE/dP is −43.8 meV per GPa.", "A slope of under 1 eV in the volume is within the method's error, so even its sign is unsure.", "The remaining notes are on the crystal's structure and ground state.", "The crystal's relaxation began in space group P2_1 with 4 atoms in the primitive cell, and ended within 0.03 Å of the higher symmetry of space group C222_1.", "Another structure of this formula, a measured one (COD 9008579) in space group P3_221, lies 39 meV per atom below the crystal."]}, "run_times": {"this_property": ["r²SCAN+rVV10 relaxation in a fixed cell, 8 runs (4 atoms, 360 k-points): from 10 s (1 step) to 21 s (4 steps) on 4 vCPUs (AMD EPYC), summing to 2.2 min.", "r²SCAN+rVV10 single point with band energies, 3 runs (4 atoms, 72 k-points): from 8 s (bands at 59 k-points) to 9 s (bands at 55 k-points) on 4 vCPUs (AMD EPYC), summing to 25 s.", "Together these used 11 vCPU-minutes."]}}